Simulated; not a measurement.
{"formula": "Ba3NiIr2O9", "space_group": "P6_3/mmc", "property": "a calculation that gave no result", "of": {"calculation": "the phonons' Boltzmann equation", "settings": {"functional": "r2SCAN+U", "temperature": 300, "grain": 100}}, "method": {"name": "the phonons' Boltzmann equation, for the crystal as relaxed in r²SCAN+U (U = 2.4 eV on Ni)", "program": "dft"}, "notes": ["Those differ slightly, which adds to the error of any difference between the runs, and can by itself fail a check.", "The remaining notes are on the crystal's structure and ground state.", "The magnetic orders were compared without spin–orbit coupling, which is strong on Ir, and can change which is lowest.", "r²SCAN+U can choose the wrong magnetic order, or give one to a crystal that really has none."], "caution": "The crystal's structure or ground state is in some doubt; see the notes after the results.", "structure": {"cell": {"a": 5.765, "c": 14.234}, "sites": [["Ba", "2b", 0, 0, 0.25], ["Ba", "4f", "1/3", "2/3", 0.0856], ["Ni", "2a", 0, 0, 0], ["Ir", "4f", "1/3", "2/3", 0.6563], ["O", "6h", 0.5139, 0.0278, 0.25], ["O", "12k", 0.1706, 0.3412, 0.5824]], "relaxed_in": "r²SCAN+U (U = 2.4 eV on Ni)", "starting_structure": "a calculated one from the Materials Project"}, "ground_state": {"method": "r²SCAN+U", "program": "dft", "energy_above_hull_meV_per_atom": 10, "magnetic_order": "ferromagnetic"}, "notes_on_the_results": {"notes": ["The conductivity isn't settled, since in 6 of the 22 pairs of displaced supercells the electrons settled with other magnetic moments than the crystal's at rest. The supercells have other k-points and another smearing than the ground state, which can change a metal's moments too.", "The remaining notes are on the crystal's structure and ground state.", "The Ir ions lie on a symmetry axis and, by a rough count from the net moment, may have their d level partly filled. Uniform strains that split it led to no clearly lower state, but no run started from a Jahn–Teller distortion that alternates from ion to ion. So r²SCAN+U could have missed a gap that needs such a distortion, or an order of the orbitals or charges.", "The crystal comes out as a metal with its U, which suits insulators: a U favours moments, and an order of charges or orbitals that would open a gap can be missed.", "Spin–orbit coupling takes the ground state's density of states at the Fermi level from 0.43 to 0.26 per eV per atom."]}, "run_times": {"this_calculation": ["Drawing of randomly displaced supercells: 2 s on 4 vCPUs (Intel Xeon).", "r²SCAN+U single point, 45 runs (spin-polarised): from 2.2 min (90 atoms, 18 k-points) to 21 min (120 atoms, 20 k-points) on 16 vCPUs (AMD EPYC), summing to 4.9 h.", "r²SCAN+U single point, 2 runs (150 atoms, 36 k-points, spin-polarised): 8.4 to 10 min each on 32 vCPUs (AMD EPYC).", "r²SCAN+U single point (90 atoms, 18 k-points, spin-polarised): 18 min on 16 vCPUs (AMD EPYC).", "Together these used 94 vCPU-hours."]}}